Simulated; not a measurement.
{"formula": "Ti6Pd5Sn", "space_group": "Immm", "property": "orbital make-up of the electronic states", "method": {"name": "r²SCAN, with Löwdin's projections of the states", "program": "our DFT code", "known_error": "In our tests on 61 crystals, our DFT code and VASP agreed within 0.05 eV on a centre and 1 point on a share nine times in ten, but another choice of orbitals often changes a share by 10 to 60% of itself, and typically moves a centre by 0.1 eV, or by 0.3 for an early metal's d and 0.7 for a metal's p."}, "notes": ["Our DFT code projects the states on free atoms' orbitals, made orthogonal by Löwdin's method, and our own script averages over energy, so counts and shares are approximate.", "A shell's centre is the mean energy of the middle 80% of its filled states, over all its element's atoms, and its marks are the means around their 10% and 90% points. Its count includes its share of the bonds, so a formally empty shell has one too.", "Energies are from the Fermi level, and states are counted down to −12 eV, or −17 for Ti 3d, Sn 5s and Sn 5p. A shell may have gaps between its marks, so its centre is a mean and needn't be a level. Weight in a distant band can pull a mark far out, and the centre too.", "Densities of states are of both spins, and are converged to about 5%, except beside narrow peaks and in dips. Those at the Fermi level are averaged over about 0.1 eV, so beside a steep edge they take in its tail.", "The rest of the states lies in shells that aren't named, such as most elements' outer s, or in no orbital, as between the atoms. Most metals' empty p shells aren't projected on, so their neighbours' counts and shares take in part of that weight.", "These states are calculated without spin–orbit coupling, which would split Sn 5p.", "The remaining notes are on the crystal's structure and ground state.", "r²SCAN can give a metal moments that are too large, or that the real one lacks, and can choose the wrong order."], "values": {"filled_shells": {"Ti 3d": {"electrons_per_atom": 2.9, "centre_eV": -1.72, "lower_mark_eV": -4.5, "upper_mark_eV": -0.2}, "Pd 4d": {"electrons_per_atom": 9.2, "centre_eV": -3.76, "lower_mark_eV": -4.9, "upper_mark_eV": -2.2}, "Sn 5s": {"electrons_per_atom": 1.4, "centre_eV": -8.35, "lower_mark_eV": -9.4, "upper_mark_eV": -3.3}, "Sn 5p": {"electrons_per_atom": 3.2, "centre_eV": -3.46, "lower_mark_eV": -5.6, "upper_mark_eV": -1.1}}, "states_at_the_fermi_level_per_eV_per_atom": 0.85, "mean_states_per_eV_per_atom_in_ranges_from_the_fermi_level": {"−1.5 to 0 eV": 0.82, "−0.3 to 0 eV": 0.94, "0 to 0.3 eV": 0.78, "0 to 1.5 eV": 0.98}, "shares_at_the_fermi_level_percent": {"Ti 3d": 66, "Pd 4d": 15, "Sn 5p": 2, "Sn 5s": 1, "the rest": 17}, "states_at_the_fermi_level_per_eV_per_atom_of_its_element": {"Ti 3d": 1.12, "Pd 4d": 0.3, "Sn 5s": 0.058, "Sn 5p": 0.22}}, "structure": {"cell": {"a": 4.012, "b": 7.98, "c": 12.032}, "sites": [["Ti", "4g", 0, 0.2322, 0], ["Ti", "8l", 0, 0.2598, 0.3303], ["Pd", "2b", 0, 0.5, 0.5], ["Pd", "4i", 0, 0, 0.1699], ["Pd", "4j", 0.5, 0, 0.3345], ["Sn", "2c", 0.5, 0.5, 0]], "relaxed_in": "r²SCAN", "starting_structure": "a calculated one from the Alexandria database"}, "ground_state": {"method": "r²SCAN", "program": "our DFT code", "energy_above_hull_meV_per_atom": 36, "magnetic_order": "antiferromagnetic"}, "notes_on_the_results": {"notes": ["Within 1.5 eV of the Fermi level the density of states, per eV and atom and averaged over about 0.1 eV, is highest (1.38) at +0.80 eV. Within 1.5 eV of the Fermi level it is lowest (0.60) at the lower end of that range."]}, "run_times": {"this_property": ["Our DFT code, r²SCAN single point with density of states (24 atoms, 135 k-points, 864-point k-mesh for the density of states, spin-polarised): 2.5 min on 16 vCPUs (AMD EPYC)."]}}